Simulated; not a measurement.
{"formula": "CrAlGe", "space_group": "P3_212", "property": "altermagnetism and spin splitting", "method": {"name": "r²SCAN", "program": "dft", "known_error": "Its classing of a given order agreed with a second analysis for all 137 antiferromagnets in our tests, so it is as sure as the calculated order and structure."}, "notes": ["The remaining notes are on the crystal's structure and ground state.", "r²SCAN puts the magnetic metals Cr, Fe and Co too low in energy beside many of their compounds, so one that has been made can seem unstable, most of all where that element is among its competing phases.", "r²SCAN can give a metal moments that are too large, or that the real one lacks, and can choose the wrong order.", "r²SCAN's large moments on Cr made several metals' volumes over 5% too large in our tests."], "caution": "The crystal's structure or ground state is in some doubt; see the notes after the results.", "structure": {"cell": {"a": 4.759, "c": 6.739}, "sites": [["Cr", "3a", 0.1651, 0.8349, "2/3"], ["Al", "3a", 0.5041, 0.4959, "2/3"], ["Ge", "3a", 0.8329, 0.1671, "2/3"]], "relaxed_in": "r²SCAN", "starting_structure": "a guess, made by putting other elements into another crystal's structure, and relaxing or resizing it with learned potentials"}, "values": {"is_altermagnet": false, "largest_spin_moment_within_a_sphere_μB": 2.75}, "ground_state": {"method": "r²SCAN", "program": "dft", "energy_above_hull_meV_per_atom": 116, "magnetic_order": "antiferromagnetic"}, "notes_on_the_results": {"notes": ["In the calculated order, spins are opposed in all of the Cr–Cr pairs at 3.26 Å and in all at 3.29 Å. The real crystal's pattern can be another.", "It isn't an altermagnet, since a translation takes one spin's atoms to the other's, which makes the two spins' bands the same at every k-point. None of the orders that were searched is one.", "The remaining notes are on the crystal's structure and ground state.", "Another structure of this formula, one built by analogy with a form of MnAlGe, in space group P4/nmm, lies 58 meV per atom below the crystal."]}}